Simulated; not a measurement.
{"material": "amorphous Ti₆₁La₃₁Si₈ oxide", "family": "optical oxide films and glasses", "design": {"base": "Ti", "second": "La", "second_percent": 31, "third": "Si", "third_percent": 8, "fourth": null, "fourth_percent": 0}, "nominal_atomic_percent": {"La": 10.9, "O": 64.85, "Si": 2.81, "Ti": 21.44}, "method": "One cell of this glass, which learned potentials quenched from the melt and DFT then relaxed. One cell's values scatter about the glass's. Springs kept the hot anions from pairing. So fast a quench leaves more disorder than a real glass has, and the composition may really crystallise or unmix. VASP then calculated the cells in r²SCAN+rVV10 at one k-point, without spin. A cell counts as relaxed if no force is over 0.15 eV/Å. A learned potential proposes how the ions follow a strain or a field, and directions in which it slides are pinned. That can leave one cell's modulus a fifth too high. The moduli are Voigt's averages, an upper bound. Neighbours are counted within 1.32 times the cation's usual distance to its three nearest anions, and their means are over the cations. The mean bond length averages each kind of bond's median. The formation energy is from the elements' crystals and molecules, whose runs had their own cutoff and k-meshes, with no correction. The electrons' responses are plain r²SCAN's. The spectrum is of independent electrons on a finer mesh, with the empty bands raised by HSE06's shift. Tauc's line is fitted where α is 30,000 to 200,000 per cm, and no gap is given where it ends well below the cells' lowest transitions. The index is at 633 nm, from ε∞ in a finite field, with that spectrum's dispersion.", "check_against_measurements": {"summary": "Against measurements on dense films and bulk glasses of oxides and oxynitrides, this method's mean error, and its root-mean-square error in a change, were: density 1% low and 5% (45 cases); Young's modulus 18% low and 21% (29 cases); index 1% high and 3% (34 cases); dielectric constant κ 3% low and 37% (76 cases); Tauc gap 13% low and 23% (31 cases, and 1 with no value). Over amorphous materials of all sorts, they were 1% high and 2% for 50 bond lengths, and 1% high and 13% for 53 coordination numbers. No formation energy or thermal conductivity was compared.", "properties": {"density": {"bar": "met", "least_change_taken_as_resolved": "12%"}, "Young's modulus": {"bar": "missed, with an error in a change of 21% (23% among films), against a bar of 11% and 64% for predicting no change", "least_change_taken_as_resolved": "26%"}, "refractive index": {"bar": "missed, with an error in a change of 4.1% among films, against a bar of 3.5% and 19% for predicting no change", "least_change_taken_as_resolved": "7%"}, "dielectric constant κ": {"bar": "missed, with an error in a change of 37% (45% among films), against a bar of 15% and 90% for predicting no change", "least_change_taken_as_resolved": "57%"}, "Tauc gap": {"bar": "missed, with an error in a change of 23%, against a bar of 9% and 39% for predicting no change", "least_change_taken_as_resolved": "26%"}, "mean bond length": {"bar": "missed, with an error in a change of 2.7% among films, against a bar of 2% and 22% for predicting no change", "least_change_taken_as_resolved": "4%"}, "mean coordination number": {"bar": "missed, with an error in a change of 13% (15% among films), against a bar of 10% and 69% for predicting no change", "least_change_taken_as_resolved": "17%"}}}, "known_limit": "In the comparison with measurements, five of nine films with much La or Zr had a calculated κ of 1.6 to 1.8 times the measured one, though two of LaLuO₃ had a third too little. So a rise in κ that comes from adding either may not be real.", "atoms_in_the_cell": {"La": 10, "O": 63, "Si": 3, "Ti": 21}, "density_g_per_cm3": 4.747, "youngs_modulus_gpa": 115.307, "mean_coordination": 6.147, "mean_bond_length_angstrom": 2.144, "formation_energy_ev_per_atom": -3.486, "bulk_modulus_gpa": 108.566, "shear_modulus_gpa": 43.578, "failures": [], "structure_from_the_learned_potential": {"cubic_cell_side_angstrom": 10.691, "positions_angstrom": {"La": [[3.148, 6.327, 10.083], [6.867, 6.882, 6.782], [2.005, 0.137, 6.411], [5.029, 9.404, 8.91], [4.153, 3.973, 7.198], [10.238, 8.328, 1.257], [4.571, 0.732, 1.664], [2.37, 5.946, 3.48], [8.922, 10.425, 4.359], [8.653, 3.538, 1.745]], "O": [[2.628, 5.519, 6.056], [0.464, 9.005, 5.091], [9.399, 3.848, 4.011], [5.78, 1.9, 6.396], [9.12, 5.953, 2.078], [2.235, 8.253, 7.532], [9.047, 2.069, 8.729], [6.748, 0.271, 8.394], [0.322, 2.158, 10.597], [6.378, 10.495, 4.745], [0.512, 3.576, 5.975], [9.536, 4.322, 10.387], [4.232, 4.357, 3.724], [8.499, 10.148, 1.991], [3.845, 7.365, 4.67], [6.96, 4.809, 3.287], [6.839, 3.164, 8.857], [10.616, 1.335, 5.261], [4.26, 6.252, 1.704], [5.709, 7.242, 10.151], [7.39, 2.242, 4.359], [2.623, 0.936, 0.296], [6.735, 4.679, 0.613], [7.735, 5.688, 8.78], [0.366, 10.418, 0.268], [3.717, 8.558, 0.193], [8.607, 7.677, 10.518], [8.43, 6.014, 5.157], [10.443, 2.032, 2.469], [8.686, 8.708, 6.264], [3.212, 0.307, 8.418], [0.568, 1.291, 7.934], [7.189, 8.551, 8.335], [1.523, 7.98, 2.786], [1.604, 4.775, 0.377], [1.808, 5.234, 8.418], [2.975, 2.314, 5.641], [10.384, 9.598, 8.237], [10.395, 6.783, 7.265], [6.498, 7.747, 4.455], [2.485, 1.476, 2.72], [8.579, 0.698, 6.697], [4.756, 1.677, 9.934], [9.195, 8.02, 3.656], [4.885, 1.694, 3.821], [2.463, 2.822, 9.039], [0.919, 7.552, 10.024], [0.561, 10.298, 2.84], [6.201, 4.66, 5.977], [2.785, 9.884, 4.421], [4.784, 8.796, 6.485], [1.666, 3.749, 3.57], [10.4, 4.085, 8.081], [8.747, 10.472, 9.81], [4.532, 6.421, 7.633], [6.037, 9.784, 0.463], [8.397, 3.362, 6.681], [4.819, 9.171, 2.717], [0.461, 6.164, 5.002], [6.775, 7.128, 1.794], [4.574, 4.441, 9.531], [7.084, 1.73, 0.873], [4.779, 3.282, 1.433]], "Si": [[3.166, 1.466, 9.555], [6.085, 1.4, 4.862], [1.451, 9.269, 3.758]], "Ti": [[8.656, 4.108, 8.849], [7.919, 6.604, 3.187], [7.652, 4.115, 5.082], [8.393, 9.755, 7.87], [7.323, 6.515, 10.54], [0.16, 2.872, 4.139], [3.241, 2.714, 3.93], [3.476, 7.291, 6.481], [10.066, 2.314, 6.949], [5.113, 8.084, 1.247], [7.25, 1.775, 7.641], [5.335, 4.809, 2.266], [10.365, 0.737, 9.521], [5.655, 3.355, 10.37], [5.144, 8.838, 4.551], [0.573, 8.005, 8.375], [0.921, 3.89, 9.755], [7.62, 0.02, 0.571], [0.842, 5.232, 6.766], [9.903, 7.417, 5.305], [1.029, 1.019, 1.505]]}}, "structure_relaxed_by_dft": {"cubic_cell_side_angstrom": 10.684, "positions_angstrom": {"La": [[3.158, 6.318, 10.065], [6.852, 6.888, 6.779], [1.979, 0.117, 6.412], [5.022, 9.403, 8.902], [4.154, 3.974, 7.174], [10.245, 8.331, 1.262], [4.559, 0.731, 1.656], [2.381, 5.942, 3.495], [8.92, 10.419, 4.349], [8.637, 3.532, 1.752]], "O": [[2.628, 5.534, 6.055], [0.465, 9.0, 5.087], [9.394, 3.868, 4.002], [5.777, 1.903, 6.384], [9.085, 5.957, 2.055], [2.237, 8.257, 7.537], [9.036, 2.078, 8.718], [6.738, 0.267, 8.386], [0.319, 2.154, 10.597], [6.377, 10.486, 4.748], [0.519, 3.571, 5.969], [9.539, 4.304, 10.375], [4.232, 4.348, 3.726], [8.504, 10.156, 1.987], [3.852, 7.363, 4.679], [6.95, 4.812, 3.298], [6.837, 3.163, 8.848], [10.6, 1.34, 5.256], [4.246, 6.242, 1.707], [5.703, 7.239, 10.146], [7.402, 2.24, 4.35], [2.61, 0.914, 0.288], [6.722, 4.681, 0.611], [7.73, 5.689, 8.779], [0.348, 10.408, 0.271], [3.711, 8.559, 0.182], [8.595, 7.687, 10.52], [8.425, 6.009, 5.159], [10.428, 2.038, 2.467], [8.7, 8.707, 6.264], [3.208, 0.3, 8.398], [0.564, 1.302, 7.928], [7.193, 8.537, 8.334], [1.525, 7.967, 2.785], [1.619, 4.778, 0.379], [1.82, 5.215, 8.415], [2.969, 2.299, 5.637], [10.381, 9.592, 8.239], [10.399, 6.776, 7.272], [6.494, 7.741, 4.448], [2.48, 1.478, 2.705], [8.581, 0.703, 6.707], [4.755, 1.659, 9.926], [9.18, 8.013, 3.656], [4.886, 1.691, 3.807], [2.452, 2.807, 9.033], [0.926, 7.54, 10.024], [0.563, 10.293, 2.836], [6.198, 4.66, 5.976], [2.796, 9.871, 4.423], [4.79, 8.785, 6.489], [1.667, 3.746, 3.568], [10.396, 4.089, 8.072], [8.742, 10.474, 9.795], [4.532, 6.417, 7.65], [6.037, 9.771, 0.47], [8.398, 3.362, 6.674], [4.821, 9.172, 2.711], [0.454, 6.152, 5.007], [6.75, 7.126, 1.799], [4.559, 4.407, 9.521], [7.077, 1.727, 0.876], [4.782, 3.274, 1.434]], "Si": [[3.163, 1.454, 9.543], [6.089, 1.403, 4.848], [1.455, 9.263, 3.755]], "Ti": [[8.659, 4.106, 8.837], [7.895, 6.608, 3.183], [7.656, 4.124, 5.08], [8.387, 9.757, 7.869], [7.323, 6.508, 10.528], [0.157, 2.878, 4.133], [3.236, 2.701, 3.928], [3.479, 7.291, 6.491], [10.06, 2.31, 6.936], [5.103, 8.08, 1.246], [7.241, 1.779, 7.637], [5.326, 4.803, 2.27], [10.357, 0.745, 9.52], [5.654, 3.344, 10.364], [5.143, 8.838, 4.548], [0.577, 8.0, 8.376], [0.933, 3.893, 9.743], [7.615, 0.021, 0.568], [0.839, 5.231, 6.757], [9.885, 7.414, 5.306], [1.022, 1.016, 1.502]]}}, "run_times": ["melt and quench on the learned potential PET-MAD-S 1.6 (with VASP's single points, to correct its pressure), 6 runs (97 to 102 atoms): 6,515 to 10,805 s each on 4 vCPUs (AMD EPYC).", "r²SCAN+rVV10 relaxation in VASP, 6 runs (97 to 102 atoms): 587 to 2,002 s each on 16 vCPUs (AMD EPYC).", "r²SCAN response to a field in VASP, 4 runs (97 to 102 atoms): 2,626 to 3,857 s each on 16 vCPUs (AMD EPYC).", "r²SCAN+rVV10 force constants in VASP, 4 runs (97 to 102 atoms): 743 to 1,261 s each on 16 vCPUs (AMD EPYC, Intel Xeon).", "r²SCAN+rVV10 elastic constants in VASP, 6 runs (97 to 102 atoms): 1,671 to 2,525 s each on 16 vCPUs (AMD EPYC, Intel Xeon).", "HSE06 levels in VASP, 4 runs (97 to 102 atoms): 330 to 512 s each on 16 vCPUs (AMD EPYC, Intel Xeon).", "r²SCAN optical spectrum in VASP, 4 runs (97 to 102 atoms): 1,124 to 1,497 s each on 16 vCPUs (AMD EPYC, Intel Xeon)."]}